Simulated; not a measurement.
{"formula": "MnInBr3", "space_group": "Pnma", "property": "refractive index and optical absorption", "method": {"name": "r²SCAN+U+rVV10 by independent particles, moved to HSE06's gap, without excitons, local fields, phonons or spin–orbit coupling", "program": "dft", "known_error": "We have no test on magnets, and in our tests on 54 other crystals with direct gaps over 1.2 eV, it missed the refractive index measured below the gap by 3% on average."}, "notes": ["In a magnet one shift for all transitions is crude, and those within an ion's own shell, which colour many such crystals, are missing.", "Spin–orbit coupling, which is left out, may change the gap and this spectrum.", "The onsets share the error of HSE06's gap. We have no test on such magnets, and in our tests on 44 magnetic insulators of 3d metals HSE06 missed the measured gap by 0.7 eV on average.", "Coordinates of k are in the reciprocal axes of the conventional cell.", "The remaining notes are on the crystal's structure and ground state.", "In our tests on five chlorides and bromides, the gap in r²SCAN with a U was up to 1.5 eV too narrow.", "r²SCAN+U+rVV10 can choose the wrong magnetic order, or give one to a crystal that really has none."], "caution": "Some of these results are doubtful; see the notes after them.", "structure": {"cell": {"a": 9.398, "b": 3.961, "c": 15.195}, "sites": [["Mn", "4c", 0.1626, 0.25, 0.0559], ["In", "4c", 0.4611, 0.25, 0.8245], ["Br", "4c", 0.0241, 0.25, 0.8967], ["Br", "4c", 0.1706, 0.25, 0.4965], ["Br", "4c", 0.2792, 0.25, 0.2118]], "relaxed_in": "r²SCAN+U+rVV10 (U = 1.7 eV on Mn)", "starting_structure": "a calculated one from the Materials Project"}, "values": {"refractive_index_at_long_wavelengths": 2.22, "electronic_permittivity": 4.92, "refractive_index_at_589_nm": 2.35, "refractive_index_at_589_nm_by_polarisation": {"along a": 2.36, "along b": 2.38, "along c": 2.31}, "birefringence_at_long_wavelengths": 0.03, "birefringence_at_589_nm": 0.072, "abbe_number": null, "onset_of_direct_absorption_at_1_per_μm_eV": 2.87, "onset_above_band_gap_eV": 0.41, "onset_of_direct_absorption_at_10_per_μm_eV": 3.72, "direct_absorption_at_589_nm_per_μm": 0, "efficiency_of_an_ideal_solar_cell_0.5_μm_thick_by_direct_absorption_percent": 5.1}, "ground_state": {"method": "r²SCAN+U+rVV10", "program": "dft", "energy_above_hull_meV_per_atom": 0, "magnetic_order": "antiferromagnetic"}, "notes_on_the_results": {"notes": ["Every transition is moved up by 0.40 eV, which makes the least direct gap 2.87 eV, as in HSE06. The band gap in HSE06 is 2.46 eV, and without phonons nothing is absorbed between the two.", "The transition across r²SCAN+U+rVV10's least direct gap, at a point near k = (0, 0.48, 0), is allowed: its Kane energy 2|p|²/m is 1.05 eV, as a mean over polarisations (0.07 along a, 3.1 along b and 0.00 along c). Several states lie at each end, and the Kane energy is summed over those at one end. Another strong transition lies only 0.04 eV higher, and isn't counted.", "Some polarisation reaches 1 per μm at 2.87 eV, and at 3.64 eV all of them do, a spread of 0.77 eV. By axis, it is first reached at 3.22 eV along a, 2.87 eV along b and 3.64 eV along c.", "Up to 10 eV, the mean ε₂, smoothed, has peaks of 6.5 at 4.9 eV and 6.5 at 6.1 eV.", "The mean index rises by 0.1270 from 656 to 486 nm, for an Abbe number of 10.6, which doesn't count, since with phonons the crystal would absorb some of that light across its indirect gap.", "Sunlight (AM1.5G) offers 6.7 mA/cm² above the band gap of 2.46 eV, of which a film 500 nm thick on a mirror, with no reflection at its front, absorbs 2.6 by direct transitions. With only the radiative loss of a perfect absorber with that gap, a film's efficiency would be 5.1%. With so indirect a gap a real film also absorbs with a phonon's help, as silicon does, and could be far more efficient."]}, "run_times": {"this_property": ["HSE06 single point with band energies (20 atoms, 24 k-points, bands at 5 k-points, spin-polarised): 48 s on 32 vCPUs (AMD EPYC).", "PBEsol+U single point (20 atoms, 6 k-points, spin-polarised): 8 s on 4 vCPUs (Intel Xeon 6975P-C).", "HSE06 single point (20 atoms, 24 k-points, spin-polarised): 4.6 min on 32 vCPUs (Intel Xeon).", "r²SCAN+U+rVV10 single point with independent-particle optics, 2 runs (20 atoms, 72 k-points, spin-polarised): 64 s (1 k-point for the optics, 57 empty bands) and 22 min (120 empty bands) on 16 vCPUs (AMD EPYC).", "Together these used 9.1 vCPU-hours."]}}